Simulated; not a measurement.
{"formula": "Na4CuAuP2", "space_group": "C2/m", "property": "electric field gradients and quadrupole couplings", "method": {"name": "r²SCAN", "program": "dft", "known_error": "These runs use's own PAW data, which differ from the ground state's."}, "notes": ["The gradients are for atoms at rest. Vzz is the tensor's principal value of largest size. A coupling is the size of eQVzz/h, for the isotope's tabulated quadrupole moment Q (Stone, IAEA, INDC(NDS)-0833, 2021).", "Spin–orbit coupling is left out, which can move the gradients at and beside Au. In our tests it moved some heavy elements' by next to nothing, and Bi's in Bi₂Se₃ by over half."], "values": {"sites": {"Na": {"Vzz_1e21_V_per_m2": -0.63, "asymmetry": 0.42, "isotope": "23Na", "quadrupole_coupling_size_MHz": 1.58, "highest_NQR_line_MHz": 0.814}, "Cu": {"Vzz_1e21_V_per_m2": -8.79, "asymmetry": 0.41, "isotope": "63Cu", "quadrupole_coupling_size_MHz": 46.8, "highest_NQR_line_MHz": 24.0}, "Au": {"Vzz_1e21_V_per_m2": -55.2, "asymmetry": 0.33, "Vzz_axis": "towards a neighbouring P", "isotope": "197Au", "quadrupole_coupling_size_MHz": 730, "highest_NQR_line_MHz": 372}, "P": {"Vzz_1e21_V_per_m2": 3.17, "asymmetry": 0.14}}}, "structure": {"cell": {"a": 6.937, "b": 8.636, "c": 5.398, "beta": 91.29}, "sites": [["Na", "8j", 0.1442, 0.3247, 0.2511], ["Cu", "2a", 0, 0, 0], ["Au", "2c", 0, 0, 0.5], ["P", "4i", 0.271, 0, 0.2311]], "relaxed_in": "r²SCAN", "starting_structure": "a calculated one from the Open Quantum Materials Database"}, "ground_state": {"method": "r²SCAN", "program": "dft", "energy_above_hull_meV_per_atom": 0, "magnetic_order": "none"}, "notes_on_the_results": {"notes": ["By Löwdin's projections in the DFT code, Au's d orbitals hold 9.71 electrons, and dxy + dx²−y² − (dxz + dyz)/2 − dz² is +0.19, with z along the axis of Vzz. These counts move charge from anions to cations, so they compare only between sites with like neighbours, and to about 0.03 electron. A positive imbalance makes Vzz more positive, but uneven p orbitals, which aren't counted, often outweigh it.", "The gradient at Au is less sure than the known error says. Those of linear gold(I) were 11 to 38% too small, and those of square-planar gold(III) up to 1.9 mm/s off, most of all where the measured one is near zero.", "The remaining notes are on the crystal's structure and ground state.", "At its size, the gap in r²SCAN is typically 20 to 40% too narrow, by our tests, and can be under half the real one."]}, "run_times": {"this_property": ["r²SCAN single point with electric field gradients (8 atoms, 240 k-points): 21 s on 4 vCPUs (Intel Xeon).", "r²SCAN single point (8 atoms, 240 k-points): 25 s on 4 vCPUs (Intel Xeon).", "Together these used 3.1 vCPU-minutes."]}}